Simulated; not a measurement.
{"formula": "TmCoSi", "space_group": "Pnma", "property": "magnetic ground state among collinear orders", "method": {"name": "r²SCAN", "program": "our DFT code", "known_error": "On metals of V to Ni other than oxides and halides in our tests, it told rightly whether a magnet has a net moment or is an antiferromagnet in 82 of 96, made strong magnets' net moments 14% too large on average, and gave moments to 13 of 22 that have no magnetic order. Its competing phases and elements may have used one too. Put on one zero, their energies agreed within 0.13 meV per atom in nine of ten, but about one magnetic run in fifty ended in another state."}, "notes": ["The moments are spins alone, and a site's is that within a sphere whose radius is about 0.4 of its atom's shortest bond.", "A real form can lie above another if it is made at high pressure or temperature. DFT can also misrank two forms, as r²SCAN puts rutile above anatase, and hcp Co above bcc.", "Tm is calculated as trivalent, with its 4f electrons held in the core, so their moment and levels are left out. Its PAW file is pslibrary's, regenerated with an added f projector that was set by agreement with VASP.", "r²SCAN puts the magnetic metals Cr, Fe and Co too low in energy beside many of their compounds, so one that has been made can seem unstable, most of all where that element is among its competing phases.", "r²SCAN can give a metal moments that are too large, or that the real one lacks, and can choose the wrong order."], "caution": "Some of these results are doubtful; see the notes after them.", "values": {"magnetic_order_without_4f_moments": "antiferromagnetic", "kind_of_order_is_decided_in_this_method": true, "net_moment_without_4f_moments_μB_per_formula_unit": 0.0, "site_moments_without_4f_moments_μB": {"Co": [0.91, -0.91]}, "list_of_orders": [{"order": "the ground state's order (spins opposed in none of the Co–Co pairs at 2.98 Å, all at 4.24 Å and all at 5.46 Å)", "energy_meV_per_magnetic_atom": -17.9}, {"order": "spins opposed in half of the Co–Co pairs at 2.98 Å, 2/3 at 4.24 Å and none at 5.46 Å", "energy_meV_per_magnetic_atom": -14.1}, {"order": "spins opposed in half of the Co–Co pairs at 2.98 Å, 2/3 at 4.24 Å and all at 5.46 Å", "energy_meV_per_magnetic_atom": -12.6}, {"order": "spins opposed in half of the Co–Co pairs at 2.98 Å, 1/3 at 4.24 Å and all at 5.46 Å", "energy_meV_per_magnetic_atom": -12.2}, {"order": "spins opposed in all of the Co–Co pairs at 2.98 Å, half at 4.24 Å and half at 5.46 Å (0.3 μB on Co)", "energy_meV_per_magnetic_atom": -1.5}, {"order": "parallel spins (0.3 μB on Co)", "energy_meV_per_magnetic_atom": 0}]}, "structure": {"cell": {"a": 6.755, "b": 4.142, "c": 6.869}, "sites": [["Tm", "4c", 0.0173, 0.25, 0.194], ["Co", "4c", 0.3462, 0.25, 0.9327], ["Si", "4c", 0.1969, 0.25, 0.6035]], "relaxed_in": "r²SCAN", "starting_structure": "a calculated one from the Materials Project"}, "ground_state": {"method": "r²SCAN", "program": "our DFT code", "energy_above_hull_meV_per_atom": 9}, "notes_on_the_results": {"notes": ["By their coarse meshes of k-points, the list's energies can be several meV off.", "The crystal lies 9 meV per atom above another structure of this formula, one built by analogy with a form of TbCoSi, in space group P4/nmm.", "Spins are parallel out to 4.14 Å, and opposed in all of the Co–Co pairs at 4.21 Å and in none at 5.20 Å. The spins form (100) layers 1.3 to 2.1 Å apart, two up and two down.", "This is the lowest state found from 15 collinear starts. The list's distances and energies, per Co, are from rougher runs with fewer k-points, on the structure relaxed from parallel spins. With the two compared states relaxed and with the full k-points, this state lies 23 meV per Co below parallel spins. The list leaves out further states, from −11.7 up."]}}